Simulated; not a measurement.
{"formula": "BiNiB3O7", "space_group": "Aem2", "property": "band gap and magnetic moments under pressure", "method": {"name": "r²SCAN+U (U = 2.4 eV on Ni), from cells of slightly less and more volume with the shape and atoms relaxed, at 0 K", "program": "dft", "known_error": "In our tests of r²SCAN on nine mostly stiff crystals without moments, the gap's dE/d ln V was on average 1.0 eV from the measured one and its dE/dP 7 meV per GPa, though a soft crystal's error per GPa can be many times that, and those tests say nothing of a magnet's slopes."}, "notes": ["The slopes leave out spin–orbit coupling, which can change them.", "The remaining notes are on the crystal's structure and ground state.", "In our tests on oxides of divalent Mn or Ni, the gap in r²SCAN with a U was mostly too narrow, by up to 1.8 eV.", "With spin–orbit coupling a gap in r²SCAN+U is usually too narrow, so it needn't be nearer the real one than the gap without.", "r²SCAN+U can choose the wrong magnetic order, or give one to a crystal that really has none."], "caution": "The crystal's structure or ground state is in some doubt; see the notes after the results.", "structure": {"cell": {"a": 4.601, "b": 11.88, "c": 8.082}, "sites": [["Bi", "4c", 0.0448, 0.25, 0], ["Ni", "4a", 0, 0, 0.2003], ["B", "4b", 0.5, 0, 0.4455], ["B", "8d", 0.451, 0.1339, 0.6937], ["O", "4c", 0.3201, 0.25, 0.6858], ["O", "8d", 0.2417, 0.1389, 0.1899], ["O", "8d", 0.3114, 0.0729, 0.5497], ["O", "8d", 0.3224, 0.0767, 0.8427]], "relaxed_in": "r²SCAN+U (U = 2.4 eV on Ni)", "starting_structure": "a guess, made by putting other elements into another crystal's structure, and relaxing or resizing it with learned potentials"}, "values": {"gap_slope_with_pressure_meV_per_GPa": -40.3, "gap_slope_with_log_volume_eV": 6.46, "least_direct_gap_slope_with_log_volume_eV": 6.55, "log_moment_slope_with_log_volume": 0.01, "hydrostatic_bulk_modulus_GPa": 160}, "ground_state": {"method": "r²SCAN+U", "program": "dft", "energy_above_hull_meV_per_atom": 0, "band_gap_eV": 3.09, "band_gap_with_spin_orbit_eV": 2.7, "magnetic_order": "antiferromagnetic"}, "notes_on_the_results": {"notes": ["With 2% less and more volume (steps of 0.02 in ln V), and the shape and atoms relaxed, in the same magnetic order, the pressure changes by +3.34 and −3.06 GPa, which is a bulk modulus of 160 GPa. Each 1% of volume changes a by 0.37%, b by 0.26% and c by 0.38%.", "The r²SCAN+U gap changes by −131 meV when squeezed and by +128 meV when stretched, so dE/d ln V is 6.46 eV and dE/dP is −40.3 meV per GPa.", "The least direct gap changes by −132 meV when squeezed and by +130 meV when stretched, so its dE/d ln V is 6.55 eV and its dE/dP is −40.9 meV per GPa.", "The integral of the spin density's size, which is 0.17 μB per atom, changes by −0.02% when squeezed and by +0.02% when stretched, so d ln m/d ln V is 0.01.", "The remaining notes are on the crystal's structure and ground state.", "The ground state's band edges weren't searched for again with spin–orbit coupling, so its gap with that may be too wide."]}, "run_times": {"this_property": ["r²SCAN+U relaxation in a fixed cell, 6 runs (48 atoms, 96 k-points, spin-polarised): from 65 s (2 steps) to 2.0 min (5 steps) on 16 vCPUs (AMD EPYC), summing to 8.8 min.", "r²SCAN+U single point with band energies, 3 runs (48 atoms, 96 k-points, bands at 26 k-points, spin-polarised): 50 to 62 s each on 16 vCPUs (AMD EPYC), summing to 2.9 min.", "Together these used 3.1 vCPU-hours."]}}